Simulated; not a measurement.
{"formula": "HfN", "space_group": "Fm-3m", "property": "the elastic constants, and the bulk, shear and Young's moduli", "method": {"name": "small strains, starting from the crystal as relaxed in MS2", "program": "VASP 6.6.1", "run_in": "MS2", "as_run": ["VASP strained the relaxed crystal, in MS2."], "in_general": "The cell is strained slightly along each independent direction, its atoms are relaxed, and the elastic constants are read from the stresses, in the ground state's own method and magnetic order. The moduli are Hill's means for a dense polycrystal at 0 K. They say how a perfect crystal gives at first, and nothing of when it yields or breaks. Our DFT code, VASP or ABINIT gives the forces and stresses, and our own scripts fit the constants to them. Outside our DFT code they also relax the atoms, and they correct VASP's stress for its cutoff."}, "notes": ["VASP strained the relaxed crystal, in MS2."], "values": {"bulk_modulus_in_GPa": 296, "shear_modulus_in_GPa": 163, "Young's_modulus_in_GPa": 413}, "structure": {"cell": {"a": 4.505}, "sites": [["Hf", "4a", 0, 0, 0], ["N", "4b", 0.5, 0.5, 0.5]], "relaxed_in": "MS2", "starting_structure": "a measured one from the Crystallography Open Database"}, "notes_on_the_results": {"notes": ["Elastic constants in GPa (atoms relaxed under strains of about 2%): C₁₁ = 646, C₁₂ = 121, C₄₄ = 117.", "A polycrystal, by Hill's mean: bulk modulus 296 GPa, shear modulus 163 GPa, Young's modulus 413 GPa, Poisson's ratio 0.27."]}, "run_times": {"this_calculation": ["The learned potential PET-OMat, finite-difference Hessian to precondition DFT's relaxation, 2 runs (2 atoms): 1 to 2 s each on 4 vCPUs (AMD EPYC).", "VASP, MS2 relaxation in a fixed cell for the elastic constants, 2 runs (2 atoms, 26×26×26 k-mesh, 1 step): 2.4 to 2.5 min each on 16 vCPUs.", "Together these used 79 vCPU-minutes."]}}